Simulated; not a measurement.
{"formula": "La2Be2GeO7", "space_group": "P-42_1m", "property": "lattice thermal conductivity", "of": {"temperature_K": 600}, "method": {"name": "the phonons' Boltzmann equation with three-phonon, four-phonon and isotope scattering, and wave-like tunnelling between branches, on forces from r²SCAN", "program": "The DFT code, phono3py 4.13 and FourPhonon 1.3, with our own scripts for the force constants", "known_error": "In our test of r²SCAN near 300 K on 7 crystals with such strongly damped phonons, it was typically a factor of 1.4 from the measured value, and mostly too low."}, "notes": ["The conductivity is a mean over directions, for the perfect lattice as it is at 0 K, whether or not that survives to this temperature.", "The force constants were fitted to the forces in 58 randomly displaced supercells, with Born charges found by perturbation theory with r²SCAN.", "The strongest bonds set the cubic forces' share, which says little of a loosely held atom.", "The carriers' medians are weighted by the heat that each mode carries, and that of the free path needn't be the product of the other two. These medians follow whichever modes still carry the heat, so more scattering can raise them.", "Branches are counted from the lowest at each wavevector.", "The phonons' mesh has 225 wavevectors, and a listed mode's share of the heat is that of all its equivalent wavevectors together. The modes nearest Γ also stand for the longer waves that the mesh misses, so their shares, and those of the lowest frequencies, depend on the mesh.", "Tunnelling between branches is in the conductivity, and is left out of the shares of the heat and of the medians.", "Wavevectors q are in the reciprocal axes of the conventional cell.", "The remaining notes are on the crystal's structure and ground state.", "The gap in r²SCAN is typically 20 to 30% too narrow, by our tests."], "caution": "Some of these results are doubtful; see the notes after them.", "structure": {"cell": {"a": 7.682, "c": 4.959}, "sites": [["La", "4e", 0.1608, 0.6608, 0.498], ["Be", "4e", 0.3672, 0.8672, 0.0372], ["Ge", "2a", 0, 0, 0], ["O", "2c", 0, 0.5, 0.8357], ["O", "4e", 0.3577, 0.8577, 0.7191], ["O", "8f", 0.077, 0.1735, 0.803]], "relaxed_in": "r²SCAN", "starting_structure": "a measured one from the Crystallography Open Database"}, "values": {"conductivity_W_per_m_K": 3.5, "conductivity_by_axis_W_per_m_K": {"a": 3.5, "b": 3.5, "c": 3.5}, "isotopically_pure_conductivity_W_per_m_K": 3.6, "conductivity_in_100_nm_grains_W_per_m_K": 2.6, "conductivity_by_axis_within_one_100_nm_grain_W_per_m_K": {"a": 2.7, "b": 2.7, "c": 2.3}, "frequency_below_which_heat_is_carried_in_100_nm_grains_cm-1": {"50%": 69, "90%": 254}, "percent_of_heat_by_the_lowest_three_branches_in_100_nm_grains": 71, "lattice_thermal_diffusivity_mm2_per_s": 1.2, "isochoric_heat_capacity_MJ_per_m3_K": 3.06, "heat_carriers": {"median_free_path_nm": 34, "median_speed_km_per_s": 3.4, "median_lifetime_ps": 8.4, "percent_of_heat_capacity_that_carries_half_the_heat": 0.34}, "frequency_below_which_heat_is_carried_cm-1": {"50%": 56, "90%": 167}, "percent_of_heat_by_frequency_cm-1": {"0 to 50": 42, "50 to 100": 39, "100 to 150": 8, "150 to 200": 2, "200 to 250": 1, "250 to 300": 1, "300 to 350": 1, "over 350": 5}, "percent_of_heat_by_branch": {"1": 25, "2": 30, "3": 26, "4": 1, "5": 0, "6": 0, "7 to 72": 18}, "modes_that_carry_the_most_heat": [{"branch": 3, "at": "q = (0, 0, 1/9)", "equivalent_wavevectors": 2, "frequency_cm-1": 49, "speed_km_per_s": 6.4, "lifetime_ps": 35, "percent_of_heat": 9.7}, {"branch": 1, "at": "q = (1/5, 0, 1/9)", "equivalent_wavevectors": 8, "frequency_cm-1": 41, "speed_km_per_s": 3.4, "lifetime_ps": 26, "percent_of_heat": 8.1}, {"branch": 2, "at": "q = (1/5, 0, 0)", "equivalent_wavevectors": 4, "frequency_cm-1": 34, "speed_km_per_s": 3.8, "lifetime_ps": 29, "percent_of_heat": 7.0}, {"branch": 3, "at": "q = (1/5, 0, 0)", "equivalent_wavevectors": 4, "frequency_cm-1": 59, "speed_km_per_s": 6.3, "lifetime_ps": 10, "percent_of_heat": 6.8}, {"branch": 2, "at": "q = (1/5, 0, 1/9)", "equivalent_wavevectors": 8, "frequency_cm-1": 43, "speed_km_per_s": 3.5, "lifetime_ps": 16, "percent_of_heat": 5.5}, {"branch": 2, "at": "q = (1/5, 1/5, 1/9)", "equivalent_wavevectors": 8, "frequency_cm-1": 51, "speed_km_per_s": 3.3, "lifetime_ps": 14, "percent_of_heat": 3.6}, {"branch": 3, "at": "q = (1/5, 0, 1/9)", "equivalent_wavevectors": 8, "frequency_cm-1": 73, "speed_km_per_s": 5.4, "lifetime_ps": 4.4, "percent_of_heat": 3.4}, {"branch": 1, "at": "q = (1/5, 0, 0)", "equivalent_wavevectors": 4, "frequency_cm-1": 31, "speed_km_per_s": 3.5, "lifetime_ps": 16, "percent_of_heat": 3.2}], "heat_capacity_weighted_anharmonic_linewidth_percent_of_frequency": 4.5, "cubic_forces_at_classical_thermal_displacements_percent_of_harmonic": 22, "four_phonon_percent_of_heat_carrying_phonons_scattering": 8, "tunnelling_percent_of_conductivity": 18}, "ground_state": {"method": "r²SCAN", "program": "dft", "energy_above_hull_meV_per_atom": 0, "magnetic_order": "none"}, "notes_on_the_results": {"notes": ["The conductivity would be 7% higher without four-phonon scattering, and unchanged in the relaxation-time approximation.", "Our own correction for the longest sound waves, which phono3py's mesh samples poorly, gives 18% of the conductivity.", "The grains' walls are taken to scatter every phonon. The conductivity in grains includes 0.63 W/(m K) of tunnelling, which was calculated again with the walls' scattering added to the modes' widths. The values by axis within one grain include tunnelling.", "Tunnelling isn't calculated again for the mean values without four-phonon scattering and with one isotope of each element, but is held at 0.63 W/(m K).", "By the fitted force constants, the lowest optical mode at Γ is 93 cm⁻¹, moving the atoms mostly perpendicular to c, with 95% of its kinetic energy on La; and the lowest mode of the waves that double the cell, at X, is 71 cm⁻¹, moving the atoms mostly along c, with 70% of its kinetic energy on La, 17% on O and 11% on Ge. A mode can be low because its atoms are heavy, so these shares needn't show which atom is held most loosely.", "At 600 K its phonons are strongly damped. Heat then also shifts their frequencies, which is left out, and can change the value by a third or more.", "A separate calculation of its harmonic spectrum, by frozen waves, found no imaginary mode at its own wavevectors."]}, "run_times": {"this_property": ["Drawing of randomly displaced supercells: 2 s on 4 vCPUs (Intel Xeon).", "r²SCAN single point, 52 runs: from 10 s (96 atoms, 4 k-points) to 42 s (120 atoms, 2×2×2 k-mesh) on 16 vCPUs, summing to 14 min.", "r²SCAN single point, 10 runs: from 21 s to 27 s (both of those: 72 atoms, 4 k-points) on 4 vCPUs (AMD EPYC), summing to 4.0 min.", "r²SCAN DFPT permittivity and Born charges with their ground state (24 atoms, 45 k-points, further k-points of its own for the field's response): 13 s on 16 vCPUs (AMD EPYC).", "phono3py and FourPhonon, phonon Boltzmann transport with three-phonon scattering and randomly sampled four-phonon processes, after a fit of force constants to given forces (24 atoms, 225 three-phonon q-points): 3.5 min on 16 vCPUs (Intel Xeon).", "Together these used 4.9 vCPU-hours."]}}